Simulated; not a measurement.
{"formula": "MgTi3N4", "space_group": "Cmmm", "property": "surface energy and work function", "of": {"face": "(1 1 0)", "termination": "half a plane of MgTi, with 2 N at 1.25 Å beneath it as cut"}, "method": {"name": "r²SCAN on a slab", "program": "dft", "known_error": "In our r²SCAN tests, work functions were 0.2 eV too low on average and up to 0.7 (37 faces of 16 crystals), and five elements' mean surface energies within 21% of measurement; compounds' are untested."}, "notes": ["The surface stress is rough: in our test on one face of a metal, it went from 0.8 to 1.9 N/m with the mesh and the thickness.", "The cut leaves half of one plane on each side, and a face that ends in a whole plane can have very different values.", "The slab is bare and stoichiometric. A learned potential (PET-OMat) chose its cut and starting positions, from which r²SCAN relaxed it. A reconstruction may have been missed, and no other thickness was tried."], "structure": {"cell": {"a": 6.01, "b": 8.48, "c": 2.995}, "sites": [["Mg", "2a", 0, 0, 0], ["Ti", "2b", 0.5, 0, 0], ["Ti", "4f", 0.25, 0.25, 0.5], ["N", "4h", 0.2583, 0, 0.5], ["N", "4i", 0, 0.2521, 0]], "relaxed_in": "r²SCAN", "starting_structure": "a calculated one from the Alexandria database", "slab": {"atoms": 48, "thickness_A": 14.7, "surface_cell": {"a": 5.99, "b": 6.0, "gamma": 60.0}}}, "values": {"surface_energy_J_per_m2": 2.84, "work_function_eV": 3.94, "tensile_surface_stress_averaged_over_directions_N_per_m": -0.2, "outer_atoms_move_out_from_slab_middle_A": {"Ti": -0.31, "Mg": -0.04}}, "ground_state": {"method": "r²SCAN", "program": "dft", "energy_above_hull_meV_per_atom": 0, "magnetic_order": "none"}, "notes_on_the_results": {"notes": ["The cut breaks 25.7 Ti–Ti (3.00 Å), 19.3 Mg–N (2.14 to 2.16 Å) and 19.3 Ti–N (2.12 Å) bonds per nm², for the two new faces together."]}, "run_times": {"this_property": ["The learned potential PET-OMat, first guess at the structure, which DFT may not use (8 atoms): 9 s on 4 vCPUs (AMD EPYC).", "The learned potential PET-OMat, screening and relaxations of candidate slabs, 3 runs (at most 112 atoms): from 34 s (1 face) to 1.7 min (13 faces) on 16 vCPUs, summing to 3.0 min.", "r²SCAN relaxation in a fixed cell, 2 runs (cell with vacuum): 28 s (24 atoms, 78 k-points, 5 steps) and 66 s (48 atoms, 49 k-points, 6 steps) on 16 vCPUs (AMD EPYC).", "r²SCAN relaxation in a fixed cell (40 atoms, 49 k-points, cell with vacuum, 6 steps): 4 s on one H100 GPU.", "r²SCAN single point, 3 runs: from 23 s (16 atoms, 1,400 k-points) to 75 s (48 atoms, 100 k-points, cell with vacuum) on 16 vCPUs (AMD EPYC), summing to 2.0 min.", "r²SCAN single point, 3 runs: from 37 s (8 atoms, 2,736 k-points) to 82 s (40 atoms, 100 k-points, cell with vacuum) on 4 vCPUs, summing to 2.9 min.", "Together these used 2.0 vCPU-hours and 4 s of an H100.", "These runs were for 3 cuts of its faces together."]}}